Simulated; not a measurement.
{"formula": "ScNb3In2C2", "space_group": "P3m1", "property": "optical response and colour of a metal", "method": {"name": "r²SCAN", "program": "dft", "known_error": "In our tests on 21 metals, its reflectance near 633 nm missed the measured one by 4 percentage points in the median, but by 19 to 28 in copper, TiN and AuAl₂, and in an earlier test by 38 in VN."}, "notes": ["The spectrum is that of independent particles, without local fields or spin–orbit coupling. The free electrons' damping isn't calculated, but taken as 0.1 eV. The transitions between bands are smeared by 0.1 eV, and their lifetimes, which would smooth peaks and dips, are left out.", "A reflectance is a flat surface's at normal incidence, and the colour is that of its mirror reflection in daylight. They and ε are means over polarisations. The film is free-standing and has that mean ε, and the sunlight is AM1.5G. The sphere is far smaller than the wavelength, and a value for a range is a mean over photon energy. The dip is the lowest clear local minimum from 390 to 750 nm, and its place is only rough.", "The lowest plasmon is taken as the first energy at which ε₁ rises through zero with an ε₂ under 2, or under 5 if that zero is sharp. The strongest peak of energy loss can lie far higher. Over 8 eV ε₁ often grazes zero, so the plasmon can be many eV wide, and another zero could have counted. Its energy hasn't been tested against measurement."], "values": {"unscreened_plasma_energy_of_free_electrons_eV": 2.14, "least_unscreened_plasma_energy_over_polarisations_eV": 0.98, "polarisation_of_plasmon_and_onset": "across c", "lowest_plasmon_eV": 16.29, "interband_onset_eV": null, "reflectance_percent": {"450 nm": 49, "550 nm": 52, "633 nm": 52, "650 nm": 52}, "permittivity_at_633_nm": {"ε1": 7.5, "ε2": 22}, "dip_in_reflectance": {"wavelength_nm": 480, "reflectance_percent": 48}, "interband_ε2": {"0.5 eV": 47, "0.75 eV": 43, "1 eV": 43, "1.25 eV": 29, "1.5 eV": 21, "2 eV": 22, "3 eV": 19, "5 eV": 11}, "colour_CIELAB": {"L*": 77, "a*": 0, "b*": 2, "C*": 2}, "sunlight_absorbed_by_an_opaque_piece_percent": 46, "daylight_through_a_10_nm_film_percent": 22, "width_of_hyperbolic_range_eV": 0.0, "absorption_of_a_small_sphere_in_water_um2_per_um3": {"400 to 700 nm": 12, "700 to 1350 nm": 4.7}, "mean_interband_ε2_from_800_to_2500_nm": 36}, "structure": {"cell": {"a": 3.208, "c": 14.617}, "sites": [["Sc", "1a", 0, 0, 0], ["Nb", "1a", 0, 0, 0.3414], ["Nb", "1b", "1/3", "2/3", 0.5027], ["Nb", "1b", "1/3", "2/3", 0.8327], ["In", "1a", 0, 0, 0.6678], ["In", "1b", "1/3", "2/3", 0.1745], ["C", "1c", "2/3", "1/3", 0.4213], ["C", "1c", "2/3", "1/3", 0.9123]], "relaxed_in": "r²SCAN", "starting_structure": "a calculated one, made by putting other elements into a structure from the Materials Project or the Crystallography Open Database and relaxing it with the learned potential PET-OMat"}, "ground_state": {"method": "r²SCAN", "program": "dft", "energy_above_hull_meV_per_atom": 10, "magnetic_order": "none"}, "notes_on_the_results": {"notes": ["The free electrons' plasma energy is 2.14 eV (2.5 across c and 1.0 along c). The plasmon is given for light polarised across c, where the crystal conducts best. That polarisation's ε₁ first rises through zero at 0.32 eV, but with an ε₂ of 68 that is too damped to count as a plasmon. The lowest zero that is sharp, or has little loss, is the plasmon at 16.29 eV.", "For light polarised across c, the ε₂ of the transitions between bands is already over 1 at 0.3 eV, the lowest energy that is looked at, so no onset is given. A clear window, in which it stays under 1 just above the plasmon, is looked for only where the plasmon lies under 5 eV.", "At 633 nm, depending on the polarisation, it reflects 54% across c and 48% along c, a contrast of 6 points.", "The absorption of a small sphere of it in water has no strong, clear peak between 0.5 and 5 eV, but rises to 40 μm² per μm³ by 5 eV. The sphere's plasmon needs ε₁ near −3.5 and a small ε₂.", "From 4.73 eV to 5.44 eV, ε₁ is negative for one polarisation and positive for another, and that is the widest of several such stretches. But to count as hyperbolic it has to be larger in size than ε₂ in both, and no such range is 0.05 eV wide. Within that stretch it comes nearest at 5.22 eV, where ε is −2.8 + 11i across c and 3.6 + 14i along c."]}, "run_times": {"this_property": ["r²SCAN single point with independent-particle optics (8 atoms, 576 k-points, 103 bands, k·p interpolation between the k-points): 77 s on 4 vCPUs (AMD EPYC)."]}}